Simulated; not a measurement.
{"material": "amorphous SiO₂/largely crystalline HfO₂ with an oxide layer of 50% In and 50% U", "family": "dipole layers between amorphous silica and largely crystalline hafnia", "design": {"dopant": "U", "codopant": "In", "share": 50}, "added_cations_1e14_per_cm2": {"In": 3.63, "U": 3.63}, "method": "Learned potentials made this structure. NEP89 quenched the two films, and PET-MAD relaxed them, and then, with every mass set to 25 u, melted the middle of the stack at 5000 K, held it at 3200 K for 4.5 ps, cooled it to 1400 K in 9 ps and then to 100 K, and relaxed it. r²SCAN at 500 eV (PAW, Γ point, dipole correction) then relaxed it for up to 12 steps, towards 0.12 eV/Å. Atoms tagged 0 stayed where the potentials put them, and those tagged 2 moved as one body. The undoped stacks' and crystalline oxides' values were calculated beforehand in the DFT code, with the same PAW files. A threshold shift is the vacuum step of a blank, which is the same stack with a layer of HfO₂, less this stack's.", "check_against_measurements": "This method missed its check: for six elements, differences between mean shifts were 0.32 V off, where 0.25 was allowed and predicting no change gives 0.44. That supports a large change's direction, and not its size. The other quantities are unchecked. No measured shift was compared for In. No measured shift was compared for U.", "limits": "There is no silicon channel, gate metal or fixed charge, and the layer was put at the interface by hand. The potentials have no explicit long-range electrostatics. PET-MAD's energies favour large dipoles more than r²SCAN's do, so it probably exaggerates differences between layers. The slab's free faces can set its gap. The melt's height is fixed by an assumed volume for each oxide, which the added thickness mostly repeats.", "note": "This is one small glass. Its step scatters from glass to glass by 0.6 to 1.2 V, depending on the layer, so only the mean of many is a prediction. A state's shares are as the DFT code divides it among the atoms, and another division would give other shares.", "zero_of_the_shifts": "The blank only adds HfO₂ to HfO₂, which should shift nothing, yet its vacuum step lies 0.26 ± 0.05 V from that of the stack with no layer, for an unknown cause. So the zero of these shifts is unsure by about that much, and those from the blank were mostly more negative than the measured ones. This layer's mean shift is negative from the blank and positive from the stack with no layer, so the calculation doesn't show which way it moves a threshold.", "threshold_shift_of_all_cells_V": {"mean": -0.14, "standard_error": 0.062, "cells": 125, "mean_from_the_stack_with_no_layer": 0.115}, "r2SCAN": {"vacuum_step_hafnia_less_silica_eV": -1.657, "slab_gap_eV": 1.412, "highest_filled_state_shares": {"O": 0.94, "Si": 0.03, "Hf": 0.0, "U": 0.02, "In": 0.01}, "lowest_empty_state_shares": {"O": 0.08, "Si": 0.0, "Hf": 0.0, "U": 0.92, "In": 0.0}, "threshold_shift_V": 1.11, "largest_force_left_eV_per_angstrom": 0.297, "dopants": {"In": {"effective_coordination_number": 5.34, "oxygen_bond_angstrom": 2.139, "share_of_its_oxygens_on_Si": 0.37, "share_of_its_oxygens_on_Hf": 0.79}, "U": {"effective_coordination_number": 5.1, "oxygen_bond_angstrom": 2.05, "share_of_its_oxygens_on_Si": 0.53, "share_of_its_oxygens_on_Hf": 0.32}}, "Si_O_Si_bridges": 38, "oxygens_on_one_Si": 21, "O_O_bonds": 0}, "structure_from_the_learned_potentials": {"cell_angstrom": [10.5, 10.5, 30.0], "elements": "O O Si Si O O O O O Si O O O Si Si Si O O Si O Si O O Si O Si O Si O O O O O O O Si Si O Si O Si Si Si O O O Si Si O Si O O O O Si O O Si O O O O O O Si O O O O O Si O Hf O O O O Hf Hf Hf O O O O O Hf O Hf O Hf O O O O Hf Hf O O Hf O O O Hf Hf Hf O O O O Hf O O Hf O O Hf Hf O O O O O O O O Hf O Hf O O O O Hf O O O Hf Hf O Hf O O Hf O U O O In U O O U U O O O O In O O In O O O In O O O O O", "tags": "01011100010100111110101100111011011000000010000101000001101110110101001122121222111121212111222212121112122211222112112212211112111212212221121211111111111111111111111111", "positions_angstrom": [[4.548, 9.423, 6.424], [9.692, 3.484, 9.5], [1.286, 8.733, 9.033], [1.527, 2.296, 10.076], [8.948, 9.045, 18.979], [3.129, 2.063, 10.634], [8.358, 1.677, 8.594], [8.595, 7.397, 7.887], [8.01, 4.345, 7.699], [5.002, 5.667, 10.218], [7.079, 8.586, 5.934], [0.736, 1.346, 11.193], [4.397, 6.359, 8.811], [4.321, 5.8, 7.314], [6.692, 9.883, 15.835], [6.643, 10.235, 12.783], [8.488, 8.083, 10.3], [7.839, 0.661, 12.063], [10.137, 4.379, 10.832], [0.946, 1.65, 8.576], [9.369, 7.096, 9.338], [2.76, 8.645, 8.345], [5.852, 1.47, 9.82], [1.283, 1.627, 15.698], [8.089, 6.135, 5.708], [7.242, 4.876, 6.355], [0.903, 5.31, 18.526], [4.529, 2.458, 9.802], [3.641, 6.042, 14.06], [6.336, 0.711, 5.452], [6.389, 6.452, 10.67], [3.996, 5.773, 11.477], [6.229, 2.314, 7.491], [7.93, 10.081, 16.897], [3.189, 6.608, 17.264], [0.662, 1.818, 6.965], [0.393, 9.435, 6.358], [3.767, 2.085, 8.426], [6.037, 2.273, 5.894], [2.039, 2.406, 6.389], [8.977, 3.139, 8.163], [6.831, 1.205, 8.492], [1.189, 10.38, 11.758], [0.237, 0.528, 6.059], [6.647, 10.227, 7.871], [4.456, 2.57, 5.753], [3.451, 2.866, 7.008], [10.183, 5.541, 17.271], [1.895, 8.942, 5.916], [4.145, 4.99, 12.918], [9.952, 2.892, 6.88], [6.951, 3.549, 5.382], [3.434, 4.455, 7.291], [9.718, 8.455, 5.765], [8.378, 7.651, 6.3], [8.305, 5.26, 14.756], [1.228, 3.829, 10.549], [3.227, 8.516, 6.771], [0.382, 2.069, 14.352], [2.987, 8.602, 15.279], [2.38, 10.383, 12.858], [3.613, 6.975, 6.444], [5.779, 4.803, 13.197], [5.065, 4.01, 9.933], [6.135, 9.835, 6.374], [9.363, 5.708, 10.162], [0.512, 7.299, 9.209], [9.403, 6.948, 17.605], [0.296, 9.447, 7.971], [5.799, 5.492, 6.748], [7.424, 7.536, 11.421], [1.415, 9.437, 10.478], [1.496, 0.096, 23.088], [5.331, 8.85, 22.609], [1.187, 3.662, 20.943], [0.127, 0.1, 24.561], [4.059, 6.857, 20.266], [9.333, 1.846, 24.188], [1.495, 7.096, 23.087], [9.333, 8.844, 24.191], [1.213, 2.706, 16.875], [3.421, 3.57, 12.939], [3.617, 1.579, 18.584], [9.2, 0.15, 20.782], [5.376, 7.099, 24.567], [7.668, 0.101, 19.276], [8.188, 0.096, 24.617], [5.312, 5.308, 20.504], [2.608, 1.846, 22.804], [0.022, 5.341, 20.535], [1.155, 1.708, 19.198], [3.759, 3.735, 17.247], [0.128, 7.099, 24.562], [8.187, 3.597, 24.615], [4.08, 8.845, 24.192], [6.744, 7.096, 23.093], [5.261, 2.846, 14.97], [0.08, 5.352, 22.604], [2.455, 0.056, 19.391], [7.856, 1.846, 22.805], [10.124, 8.281, 15.137], [6.466, 0.157, 20.927], [7.725, 3.532, 18.774], [1.495, 3.596, 23.087], [5.055, 8.788, 20.441], [8.187, 7.095, 24.618], [5.376, 0.098, 24.566], [7.856, 5.347, 22.804], [5.257, 0.493, 12.779], [2.325, 3.333, 18.452], [7.858, 8.846, 22.805], [5.376, 3.598, 24.567], [4.08, 5.346, 24.193], [6.708, 5.364, 19.019], [8.797, 1.778, 18.926], [4.08, 1.845, 24.194], [4.991, 1.944, 20.461], [1.276, 7.115, 20.878], [0.081, 8.85, 22.605], [5.33, 5.351, 22.61], [3.64, 9.001, 18.942], [0.127, 3.598, 24.56], [2.935, 3.597, 24.615], [5.646, 5.715, 15.935], [5.985, 8.408, 15.838], [10.186, 1.976, 20.48], [3.972, 3.744, 20.075], [6.745, 0.095, 23.094], [6.403, 8.875, 18.996], [9.171, 3.847, 20.334], [9.288, 6.971, 20.523], [2.936, 0.096, 24.616], [5.014, 2.181, 17.004], [0.08, 1.851, 22.602], [2.609, 8.846, 22.801], [1.259, 10.386, 21.013], [9.332, 5.346, 24.189], [6.744, 3.597, 23.093], [5.329, 1.852, 22.609], [1.333, 9.261, 14.379], [1.003, 8.997, 18.747], [2.934, 7.096, 24.614], [10.314, 8.865, 20.503], [2.608, 5.346, 22.803], [6.75, 4.119, 14.91], [9.307, 3.271, 11.869], [6.202, 1.8, 18.826], [9.829, 9.071, 17.047], [10.032, 6.467, 13.874], [3.936, 0.193, 20.787], [6.569, 8.804, 11.995], [4.308, 7.135, 15.723], [9.338, 1.636, 13.033], [1.102, 7.573, 13.291], [2.837, 1.356, 15.309], [8.013, 2.441, 14.254], [7.277, 10.071, 14.301], [7.741, 7.203, 19.114], [0.308, 5.631, 15.778], [0.005, 5.256, 12.366], [2.402, 7.272, 19.027], [6.443, 7.129, 21.014], [8.36, 7.009, 12.668], [5.545, 0.437, 16.232], [3.818, 1.668, 13.526], [6.77, 3.298, 16.931], [0.678, 0.071, 15.976], [6.452, 3.488, 20.924], [10.443, 10.099, 12.806], [9.123, 4.385, 17.627]]}, "structure_after_r2SCAN": {"cell_angstrom": [10.5, 10.5, 30.0], "elements": "O O Si Si O O O O O Si O O O Si Si Si O O Si O Si O O Si O Si O Si O O O O O O O Si Si O Si O Si Si Si O O O Si Si O Si O O O O Si O O Si O O O O O O Si O O O O O Si O Hf O O O O Hf Hf Hf O O O O O Hf O Hf O Hf O O O O Hf Hf O O Hf O O O Hf Hf Hf O O O O Hf O O Hf O O Hf Hf O O O O O O O O Hf O Hf O O O O Hf O O O Hf Hf O Hf O O Hf O U O O In U O O U U O O O O In O O In O O O In O O O O O", "tags": "01011100010100111110101100111011011000000010000101000001101110110101001122121222111121212111222212121112122211222112112212211112111212212221121211111111111111111111111111", "positions_angstrom": [[4.548, 9.423, 6.424], [9.737, 3.451, 9.466], [1.286, 8.733, 9.033], [1.506, 2.302, 10.048], [8.242, 8.359, 18.636], [3.118, 2.024, 10.656], [8.358, 1.677, 8.594], [8.595, 7.397, 7.887], [8.01, 4.345, 7.699], [4.951, 5.663, 10.204], [7.079, 8.586, 5.934], [0.684, 1.361, 11.158], [4.397, 6.359, 8.811], [4.321, 5.8, 7.314], [6.307, 9.672, 15.408], [6.42, 10.289, 12.475], [8.488, 8.072, 10.274], [7.673, 0.695, 11.823], [10.139, 4.367, 10.765], [0.946, 1.65, 8.576], [9.372, 7.088, 9.313], [2.76, 8.645, 8.345], [5.85, 1.476, 9.811], [1.086, 1.6, 15.46], [8.089, 6.135, 5.708], [7.242, 4.876, 6.355], [0.326, 4.954, 18.16], [4.523, 2.446, 9.802], [3.579, 6.164, 14.004], [6.336, 0.711, 5.452], [6.362, 6.408, 10.606], [3.912, 5.861, 11.418], [6.229, 2.314, 7.491], [7.46, 9.654, 16.572], [2.676, 6.078, 16.696], [0.662, 1.818, 6.965], [0.393, 9.435, 6.358], [3.767, 2.085, 8.426], [6.037, 2.273, 5.894], [2.039, 2.406, 6.389], [8.977, 3.139, 8.163], [6.831, 1.205, 8.492], [1.076, 10.377, 11.706], [0.237, 0.528, 6.059], [6.647, 10.227, 7.871], [4.456, 2.57, 5.753], [3.451, 2.866, 7.008], [9.635, 5.029, 16.922], [1.895, 8.942, 5.916], [3.954, 5.075, 12.857], [9.952, 2.892, 6.88], [6.951, 3.549, 5.382], [3.434, 4.455, 7.291], [9.718, 8.455, 5.765], [8.378, 7.651, 6.3], [8.02, 5.144, 14.501], [1.244, 3.837, 10.515], [3.227, 8.516, 6.771], [0.227, 2.082, 14.1], [2.707, 8.525, 15.325], [2.219, 10.385, 12.864], [3.613, 6.975, 6.444], [5.577, 4.738, 13.117], [5.012, 4.0, 9.974], [6.135, 9.835, 6.374], [9.35, 5.679, 10.091], [0.512, 7.299, 9.209], [8.712, 6.386, 17.093], [0.296, 9.447, 7.971], [5.799, 5.492, 6.748], [7.32, 7.56, 11.296], [1.424, 9.45, 10.46], [0.93, -0.574, 22.585], [4.765, 8.18, 22.106], [0.684, 3.055, 20.317], [-0.438, -0.57, 24.058], [3.438, 6.158, 19.709], [8.767, 1.175, 23.685], [0.93, 6.426, 22.584], [8.767, 8.174, 23.688], [0.852, 2.616, 16.667], [3.117, 3.721, 12.867], [3.054, 0.996, 18.173], [8.61, -0.49, 20.316], [4.81, 6.429, 24.064], [7.072, -0.488, 18.789], [7.622, -0.575, 24.113], [4.661, 4.603, 20.01], [2.042, 1.176, 22.301], [-0.642, 4.714, 20.061], [0.589, 1.03, 18.694], [3.484, 3.414, 17.497], [-0.437, 6.428, 24.058], [7.622, 2.926, 24.112], [3.515, 8.174, 23.689], [6.179, 6.426, 22.59], [4.92, 2.728, 14.664], [-0.485, 4.682, 22.101], [1.873, -0.599, 18.852], [7.29, 1.176, 22.302], [9.915, 8.154, 14.948], [5.862, -0.563, 20.413], [7.136, 2.885, 18.51], [0.93, 2.926, 22.584], [4.452, 8.094, 19.915], [7.622, 6.425, 24.115], [4.811, -0.572, 24.062], [7.291, 4.677, 22.301], [5.052, 0.577, 12.476], [1.849, 2.731, 18.439], [7.293, 8.175, 22.302], [4.811, 2.928, 24.064], [3.514, 4.675, 23.69], [6.131, 4.701, 18.634], [8.252, 1.143, 18.47], [3.515, 1.174, 23.691], [4.432, 1.213, 20.014], [0.667, 6.497, 20.42], [-0.484, 8.18, 22.101], [4.764, 4.68, 22.107], [3.022, 8.297, 18.358], [-0.438, 2.927, 24.056], [2.37, 2.927, 24.112], [5.442, 5.562, 15.971], [5.678, 8.168, 15.156], [9.632, 1.274, 19.994], [3.357, 2.952, 20.051], [6.18, -0.575, 22.59], [5.703, 8.196, 18.362], [8.614, 3.128, 20.024], [8.655, 6.304, 20.04], [2.37, -0.575, 24.113], [4.415, 1.89, 16.561], [-0.485, 1.181, 22.099], [2.043, 8.176, 22.298], [0.683, 9.72, 20.491], [8.766, 4.676, 23.686], [6.178, 2.926, 22.59], [4.764, 1.181, 22.106], [1.175, 9.137, 14.28], [0.352, 8.374, 18.255], [2.369, 6.426, 24.111], [9.705, 8.206, 20.069], [2.042, 4.676, 22.3], [6.462, 3.992, 14.813], [9.263, 3.216, 11.766], [5.663, 1.208, 18.388], [9.216, 8.457, 16.796], [9.796, 6.341, 13.743], [3.342, -0.547, 20.251], [6.413, 8.85, 11.715], [4.075, 7.059, 15.836], [9.163, 1.57, 12.871], [0.885, 7.424, 13.178], [2.703, 1.55, 15.16], [7.817, 2.398, 14.046], [7.028, 10.082, 13.998], [7.083, 6.537, 18.619], [-0.089, 5.247, 15.508], [-0.082, 5.191, 12.271], [1.752, 6.59, 18.519], [5.81, 6.488, 20.502], [8.173, 7.026, 12.598], [5.12, 0.124, 15.868], [3.545, 1.754, 13.177], [6.295, 2.877, 16.621], [0.58, 0.043, 15.654], [5.931, 2.816, 20.412], [10.274, 10.047, 12.648], [8.63, 3.865, 17.383]]}, "run_times": ["melt and quench of 2 cells with the learned potential PET-MAD, 64 runs (170 atoms): 2,720 to 5,560 s each on 4 vCPUs (AMD EPYC, Intel Xeon).", "r²SCAN relaxation, 128 runs (170 atoms): 458 to 3,159 s each on 16 vCPUs (AMD EPYC, Intel Xeon).", "HSE06 single point, 4 runs (170 atoms): 828 to 1,350 s each on 16 vCPUs (AMD EPYC, Intel Xeon)."]}